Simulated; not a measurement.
{"fragment": "cyclo[CH2CH2CH2CHCHCH]", "formula": "C6H9", "face": "Mo(111)", "about": "Part of a network of reactions for the thermal atomic layer deposition of Mo on itself. The slab was cut from the crystal at rev-vdW-DF2's lattice (a = 3.149 Å), and is 9.7 Å thick, with its lowest 50% of atoms held. In rev-vdW-DF2 its surface energy is 8% above that of the lowest face that was tried, (110). In rev-vdW-DF2's tests of this slab with Cl, CO and an adatom, a finer k-mesh than the energies' moved an energy of adsorption by up to 0.03 eV (1.5%), a wider cell (where the site was the same) by 0.010 eV (0.6%), and more held layers by 0.06 eV (3.7%), where the percentages are of those energies' mean size.", "method": "Plane-wave PAW DFT. rev-vdW-DF2 made the structures and vibrations, from starts that learned potentials proposed, and r²SCAN+rVV10, optB88-vdW and RPBE are single points on those structures. optB88-vdW is close kin to rev-vdW-DF2, so their agreement shows little, and RPBE has no dispersion, so it binds large fragments too weakly. A star marks what is adsorbed. Each fragment is alone in its cell on a clean face, where a film that grows is crowded and rough. Energies are electronic, with no zero-point energy unless they say so. The slab is Mo84, with its lowest 42 atoms held, in a cell of 1.20 nm² by 27.5 Å, with a dipole correction. Its k-mesh is 2×2 shifted for structures and 3×3 shifted for energies, which are extrapolated from a Gaussian smearing of 0.2 eV. Each energy had a search for lower electronic states. rev-vdW-DF2's also tested for a magnet, and the other methods have spin only where it found one. Free molecules and solids were relaxed in rev-vdW-DF2 too, in cells and meshes of their own, and each method has one cutoff for them and the slab. Atoms count as bonded within 1.22 times the sum of their covalent radii plus 0.1 Å, and hollows of different stacking aren't told apart. Wavenumbers are with the slab held still, so by the reduced mass the stretch of a bond to one of its atoms is too low, by up to about half where that atom is much the lighter.", "search": "The learned potential PET-MAD relaxed 112 starts, which were made by docking it at random sites. It then tried 96 changes to the lowest. Another learned potential relaxed 144 more starts. DFT relaxed 5 of the proposed structures.", "known_errors": ["Against 9 binding energies of H, O and small molecules on Ru, Rh and Ir, derived from measurements, the mean absolute error was 0.33 eV (29% of the mean size) in rev-vdW-DF2, 0.49 (43%) in r²SCAN+rVV10, 0.33 (29%) in optB88-vdW and 0.29 (25%) in RPBE. In rev-vdW-DF2, all of them were too strong. RPBE's error is mostly that of NH₃ and two alkanes, which it binds too weakly or not at all. In rev-vdW-DF2, 7 differences between them of over 0.2 eV (0.61 on average) were 25% off, and 100% had the right sign. So rev-vdW-DF2 missed our pass mark (0.2 eV and 25%, with differences under 50% off and 85% right in sign). Trends between faces are barely tested. No measured case had a halogen, a precursor or a large ligand, or was on Mo or a compound.", "A random 75 early fragments were searched again, about three times as hard and from another seed. In rev-vdW-DF2 that found a state over 0.1 eV lower (3% of a mean formation energy) in 6 of them, by at most 0.8 eV. The larger ones among them had had about 50 to 65 starts on PET-MAD, where later ones have 112."], "first_starts_that_became_something_else_on_PET-MAD": {"cyclo[CCHCH2CH2CH2CH]* + H*": 3}, "formation_energy_eV": {"reaction": "6 CH4(g) → cyclo[CH2CH2CH2CHCHCH]* + 7.5 H2(g)", "rev-vdW-DF2": 3.92, "r²SCAN+rVV10": 4.38, "optB88-vdW": 3.95, "RPBE": 6.07, "range": "2.15 eV, 47% of their mean size (0.46 eV without RPBE)", "signs": "agree"}, "in_rev-vdW-DF2": {"bonded": "C to 2 Mo (×2); C to 1 Mo (×2); H to 1 Mo", "bonds_to_the_slab_Å": {"C1–Mo(s)": [2.39, 2.48], "C3–Mo(s)": [2.19], "C11–Mo(s)": [2.59], "H13–Mo(s)": [2.1], "C14–Mo(s)": [2.33, 2.43]}, "own_bonds_Å": {"C1–C3": 1.46, "C3–C5": 1.52, "C5–C8": 1.52, "C8–C11": 1.53, "C11–H13": 1.15, "C1–C14": 1.49, "C11–C14": 1.53}, "bader_charge_e": -0.8, "bader_charges_e": {"C1": -0.24, "C3": -0.24, "C5": 0.06, "C8": 0.04, "C11": -0.02, "C14": -0.32}, "work_function_eV": {"clean": 4.27, "with_it": 3.73}, "d_band_centre_of_the_bonded_atoms_when_clean_eV": -0.13, "largest_move_of_a_slab_atom_Å": 0.17, "wavenumbers_cm-1": "69 103 142 166 203 273 285 366 413 481 495 636 684 753 787 825 852 879 895 968 1016 1044 1063 1110 1142 1178 1236 1260 1282 1288 1305 1318 1335 1394 1423 1470 2378 2748 2842 2860 2927 2942 2955 2960 2967", "poses_and_their_eV_above_it_on_the_structures_mesh": [["C to 2 Mo (×2); C to 1 Mo (×2); H to 1 Mo", 0.0], ["C to 2 Mo (×2); C to 1 Mo (×2); H to 1 Mo", 0.02], ["C to 2 Mo (×3); H to 1 Mo (×3); C to 1 Mo (×2)", 0.04], ["C to 2 Mo (×3); H to 1 Mo; C to 1 Mo", 0.05], ["C to 2 Mo (×2); C to 1 Mo (×3); H to 1 Mo (×2)", 0.06]], "structure_Å": "C1 0.00 0.00 1.68; H2 0.88 0.67 1.78; C3 0.18 -1.33 2.25; H4 1.20 -1.51 2.63; C5 -0.92 -1.88 3.14; H6 -0.82 -2.97 3.24; H7 -0.79 -1.46 4.16; C8 -2.30 -1.53 2.62; H9 -3.09 -1.88 3.31; H10 -2.45 -2.06 1.65; C11 -2.48 -0.03 2.38; H12 -2.67 0.50 3.33; H13 -3.50 0.06 1.85; C14 -1.32 0.68 1.67; H15 -1.23 1.73 2.00; Mo(s) -0.50 0.48 -0.60; Mo(s) 0.40 -1.92 0.16; Mo(s) -2.98 1.07 0.09"}, "run_times": ["a search for a fragment's poses with the learned potential PET-MAD (99 atoms): 418 s on 16 vCPUs (AMD EPYC).", "relaxations with a learned potential, and not DFT (99 atoms): 22 s on one shared H100.", "rev-vdW-DF2 relaxation of a slab, 6 runs (84 to 99 atoms): 71 to 343 s each on 16 vCPUs (AMD EPYC, Intel Xeon).", "rev-vdW-DF2 single point on a slab, with a search for lower electronic states, 3 runs (84 to 99 atoms): 73 to 757 s each on 16 vCPUs (AMD EPYC, Intel Xeon).", "r²SCAN+rVV10 single point on a slab, with a search for lower electronic states, 2 runs (84 to 99 atoms): 220 to 419 s each on 16 vCPUs (AMD EPYC).", "optB88-vdW single point on a slab, with a search for lower electronic states, 2 runs (84 to 99 atoms): 70 to 88 s each on 16 vCPUs (AMD EPYC).", "RPBE single point on a slab, with a search for lower electronic states, 2 runs (84 to 99 atoms): 80 to 91 s each on 16 vCPUs (AMD EPYC).", "rev-vdW-DF2 force constants of an adsorbate by finite differences in the DFT code, 3 runs (99 atoms): 717 to 2,601 s each on 16 vCPUs (AMD EPYC, Intel Xeon)."]}